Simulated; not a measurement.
{"formula": "Cd3As2", "space_group": "I4_1/acd", "property": "relaxed structure and ground state", "method": {"name": "vdW-DF3-opt2", "program": "VASP 6.6.1", "in_general": "The crystal is relaxed with density functional theory in VASP, a plane-wave PAW code, using vdW-DF3-opt2, a nonlocal van der Waals functional, with spin. DFT starts from a learned potential's guess (PET-MAD or PET-OMat) where that lies near the starting structure, and from the starting structure too where the guess goes far. A few collinear magnetic orders are tried wherever a moment survives, and the relaxation keeps the starting symmetry unless such an order lowers it. All this is at 0 K, for perfectly ordered crystals, without zero-point energy, spin–orbit coupling or a Hubbard U. VASP gives the energies, forces and stresses, and our own optimiser moves the atoms and the cell, with the stress corrected for the finite cutoff."}, "values": {"volume_Å3_per_atom": 25.97, "density_g_per_cm3": 6.23, "formation_energy_eV_per_atom": -0.055, "band_gap_eV": 0.0, "magnetic_order": "none"}, "structure": {"origin_choice": 2, "cell": {"a": 12.722, "c": 25.671}, "sites": [["Cd", "32g", 0.1089, 0.1362, 0.3235], ["Cd", "32g", 0.1178, 0.1056, 0.0623], ["Cd", "32g", 0.1179, 0.112, 0.6987], ["As", "16d", 0, 0.25, 0.2529], ["As", "16e", 0.2399, 0, 0.25], ["As", "32g", 0.0091, 0.0058, 0.6271]], "relaxed_in": "vdW-DF3-opt2", "starting_structure": "a measured one from the Crystallography Open Database", "before_relaxation": {"space_group": "I4_1/acd", "origin_choice": 2, "cell": {"a": 12.633, "c": 25.427}, "sites": [["Cd", "32g", 0.1078, 0.1383, 0.3225], ["Cd", "32g", 0.1188, 0.1061, 0.0625], ["Cd", "32g", 0.1196, 0.1105, 0.6975], ["As", "16d", 0, 0.25, 0.2507], ["As", "16e", 0.2392, 0, 0.25], ["As", "32g", 0.0079, 0.004, 0.6268]]}}, "measured": ["Measured at 100 K: a = 12.633 Å and c = 25.427 Å (Ali et al., Inorganic Chemistry, 2014; COD 4337945). The relaxed volume is 2.4% larger. In the measured cell, the relaxed fractional coordinates put every atom within 0.06 Å of its measured place."], "notes_on_the_results": {"notes": ["Relaxed Cd₃As₂: space group I4_1/acd, 80 atoms in the primitive cell, 25.97 Å³ per atom, 6.23 g/cm³", "Neighbours: Cd1 has 4 As (3 at 2.67 to 2.70 and 1 at 3.06 Å) and 3 Cd (1 at 3.46, 1 at 3.51 and 1 at 3.53 Å) [CdAs₄ tetrahedron, uneven bonds, angles 100 to 119°]. Cd2 has 4 As at 2.62 to 2.97 Å and 5 Cd at 3.26 to 3.51 Å [CdAs₄ tetrahedron, uneven bonds, angles 99 to 124°]. Cd3 has 4 As at 2.65 to 3.01 Å and 2 Cd at 3.28 and 3.36 Å [CdAs₄ tetrahedron, uneven bonds, angles 96 to 118°]. As1 has 6 Cd (2 at 2.69, 2 at 2.70 and 2 at 2.90 Å). As2 has 6 Cd (2 at 2.62, 2 at 2.65 and 2 at 3.06 Å). As3 has 6 Cd at 2.64 to 3.01 Å.", "Formation energy: −0.055 eV per atom, from hcp Cd (space group P6_3/mmc) and grey As (space group R-3m).", "Magnetism: no moments. No lower state came from starting with parallel spins.", "Band gap (vdW-DF3-opt2): none, or under 0.05 eV, as the valence and conduction bands touch or nearly do. The density of states at the Fermi level, averaged over about 0.1 eV, is under 0.02 per eV per atom."]}, "run_times": {"this_calculation": ["The learned potential PET-MAD, first guess at the structure, which DFT may not use (80 atoms): 16 s on 4 vCPUs (AMD EPYC).", "VASP, vdW-DF3-opt2 single point, 4 runs (80 atoms): from 24 min (16 k-points, light settings) to 1.9 h (32 k-points) on 32 vCPUs, summing to 4.1 h.", "The learned potential PET-OMat, finite-difference Hessian to precondition DFT's relaxation (80 atoms): 14 s on 4 vCPUs (Intel Xeon).", "VASP, vdW-DF3-opt2 relaxation (80 atoms, 16 k-points, 3 steps): 2.7 h on 32 vCPUs (Intel Xeon).", "VASP, vdW-DF3-opt2 single point with band energies (80 atoms, 3×3×3 k-mesh, bands at 34 k-points): 3.8 h on 32 vCPUs (Intel Xeon).", "Together these used 337 vCPU-hours."]}}